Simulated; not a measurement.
{"formula": "Na2Ge2S5", "space_group": "Cmcm", "property": "band gap", "method": {"name": "HSE06, without phonons or spin–orbit coupling, but for the values that name the coupling", "program": "dft", "known_error": "In our tests on 150 semiconductors to which it gave 1 to 4 eV, HSE06 missed the measured gap by 0.3 eV on average, and was up to about 1 eV too narrow in ionic ones."}, "notes": ["Coordinates of k are in the reciprocal axes of the conventional cell.", "The remaining notes are on the crystal's structure and ground state.", "A real form can lie above another if it is made at high pressure or temperature. DFT can also misrank two forms, as r²SCAN puts rutile above anatase, and hcp Co above bcc."], "caution": "The crystal's structure or ground state is in some doubt; see the notes after the results.", "values": {"band_gap_eV": 3.76, "gap_type": "indirect", "valence_top_at": "zone-boundary point k = (0.5, 0.5, 0)", "conduction_bottom_at": "Γ", "least_direct_gap_eV": 3.8, "least_direct_gap_at": "Γ", "band_gap_with_spin_orbit_eV": 3.75}, "structure": {"cell": {"a": 12.898, "b": 12.924, "c": 10.589}, "sites": [["Na", "8e", 0.1486, 0, 0], ["Na", "8g", 0.1635, 0.2524, 0.25], ["Ge", "8f", 0, 0.2554, 0.5807], ["Ge", "8g", 0.1384, 0.546, 0.25], ["S", "4c", 0, 0.4436, 0.25], ["S", "4c", 0, 0.8462, 0.25], ["S", "8f", 0, 0.1571, 0.0829], ["S", "8g", 0.2255, 0.9522, 0.25], ["S", "16h", 0.1446, 0.3524, 0.5779]], "relaxed_in": "r²SCAN", "starting_structure": "a measured one from the Crystallography Open Database"}, "ground_state": {"method": "r²SCAN", "program": "dft", "energy_above_hull_meV_per_atom": 7, "band_gap_eV": 3.08, "magnetic_order": "none"}, "notes_on_the_results": {"notes": ["The gap with spin–orbit coupling is HSE06's, less the 0.01 eV that the coupling takes from the gap in r²SCAN on this structure.", "The remaining notes are on the crystal's structure and ground state.", "The crystal lies 7 meV per atom above another structure of this formula, one built by analogy with a form of Na₂Ge₂Se₅, in space group Pna2_1."]}, "run_times": {"this_property": ["HSE06 single point with band energies (36 atoms, 8 k-points, bands at 5 k-points): 30 s on 32 vCPUs (AMD EPYC).", "r²SCAN+SOC single point with band energies (36 atoms, 16 k-points, with a search for the band edges over many further k-points): 41 s on 16 vCPUs (AMD EPYC).", "Together these used 27 vCPU-minutes.", "Of these, the runs added for a study of the band edges with spin–orbit coupling (methods run: r²SCAN+SOC) used 11 vCPU-minutes.", "A calculation may also rest on runs that weren't added for it."]}}